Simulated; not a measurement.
{"formula": "SrCo2Si2", "space_group": "Fddd", "property": "plasma frequency and Fermi velocity", "method": {"name": "r²SCAN", "program": "The DFT code and BoltzTraP2 26.3.1", "known_error": "In our tests on 28 metals, its plasma frequencies missed the measured ones by 13% in the median and were mostly too high, most of all in the magnets Fe and FeSn, at 1.7 and 2.6 times the measured."}, "notes": ["BoltzTraP2 interpolated the bands from 2555 irreducible k-points. The sums over the Fermi surface are at 300 K, without spin–orbit coupling. The plasma frequency is Drude's, unscreened. All electrons are taken to have one mean free path λ, which isn't calculated. Correlations that make electrons heavier are left out.", "These are the figures of the magnetic order that is given, and can change much with that order.", "The remaining notes are on the crystal's structure and ground state.", "r²SCAN puts the magnetic metals Cr, Fe and Co too low in energy beside many of their compounds, so one that has been made can seem unstable, most of all where that element is among its competing phases."], "caution": "The crystal's structure or ground state is in some doubt; see the notes after the results.", "structure": {"origin_choice": 2, "cell": {"a": 5.887, "b": 9.882, "c": 11.672}, "sites": [["Sr", "8a", 0.125, 0.125, 0.125], ["Co", "16g", 0.125, 0.125, 0.506], ["Si", "16f", 0.125, 0.4461, 0.125]], "relaxed_in": "r²SCAN", "starting_structure": "a calculated one from the Alexandria database"}, "values": {"plasma_frequency_eV": 2.94, "rms_fermi_velocity_1e5_m_per_s": 3.55, "resistivity_times_mean_free_path_1e-16_ohm_m2": 21.7, "lowest_plasma_frequency_eV": 2.81, "highest_plasma_frequency_eV": 3.02, "resistivity_times_mean_free_path_along_best_axis_1e-16_ohm_m2": 20.5, "resistivity_times_mean_free_path_along_worst_axis_1e-16_ohm_m2": 23.8}, "ground_state": {"method": "r²SCAN", "program": "dft", "energy_above_hull_meV_per_atom": 20, "magnetic_order": "antiferromagnetic"}, "notes_on_the_results": {"notes": ["The plasma frequency is 3.02 eV along b, 2.98 along a and 2.81 along c, with a root mean square of 2.94. On their own k-mesh, these sums have 0.44 states per eV and atom at the Fermi level.", "The resistivity times λ is 20.5 × 10⁻¹⁶ Ω m² along b, 21.1 along a and 23.8 along c, with a harmonic mean of 21.7.", "The remaining notes are on the crystal's structure and ground state.", "The crystal lies 20 meV per atom above another structure of this formula, one from the Materials Project in space group I4/mmm.", "DFT often gives a metal weak moments that the real one lacks, so this one's may not be real."]}, "run_times": {"this_property": ["r²SCAN single point with band energies, 11 runs (10 atoms, 500 k-points, spin-polarised): from 19 s (bands at 130 k-points) to 43 s (bands at 320 k-points) on 16 vCPUs, summing to 6.3 min.", "BoltzTraP2, band interpolation and Boltzmann transport, 4 runs (10 atoms, 8 bands): from 3 s (130 irreducible k-points) to 32 s (2,555 irreducible k-points) on 4 vCPUs (AMD EPYC), summing to 46 s.", "Together these used 1.7 vCPU-hours."]}}